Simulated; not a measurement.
{"fragment": "cyclo[CH2CH2CH2CH2CH2]", "formula": "C5H10", "face": "Rh(111)", "about": "Part of a network of reactions for the thermal atomic layer deposition of Rh on itself. The slab was cut from the crystal at rev-vdW-DF2's lattice (a = 3.811 Å), and is 6.6 Å thick, with its lowest 50% of atoms held. In rev-vdW-DF2's tests of this slab with Cl, CO and an adatom, a finer k-mesh than the energies' moved an energy of adsorption by up to 0.01 eV (0.6%), a wider cell (where the site was the same) by 0.04 eV (2.1%), and more held layers by 0.06 eV (3.0%), where the percentages are of those energies' mean size. The clean slab has no moment in rev-vdW-DF2, but r²SCAN+rVV10 has a magnetic state that is 3 meV an atom lower, which isn't used.", "method": "Plane-wave PAW DFT. rev-vdW-DF2 made the structures and vibrations, from starts that learned potentials proposed, and r²SCAN+rVV10, optB88-vdW and RPBE are single points on those structures. optB88-vdW is close kin to rev-vdW-DF2, so their agreement shows little, and RPBE has no dispersion, so it binds large fragments too weakly. A star marks what is adsorbed. Each fragment is alone in its cell on a clean face, where a film that grows is crowded and rough. Energies are electronic, with no zero-point energy unless they say so. The slab is Rh64, with its lowest 32 atoms held, in a cell of 1.01 nm² by 25 Å, with a dipole correction. Its k-mesh is 2×2 shifted for structures and 3×3 shifted for energies, which are extrapolated from a Gaussian smearing of 0.2 eV. Each energy had a search for lower electronic states. rev-vdW-DF2's also tested for a magnet, and the other methods have spin only where it found one. Free molecules and solids were relaxed in rev-vdW-DF2 too, in cells and meshes of their own, and each method has one cutoff for them and the slab. Atoms count as bonded within 1.22 times the sum of their covalent radii plus 0.1 Å, and hollows of different stacking aren't told apart. Wavenumbers are with the slab held still, so by the reduced mass the stretch of a bond to one of its atoms is too low, by up to about half where that atom is much the lighter.", "search": "The learned potential PET-MAD relaxed 64 starts, which were made by docking it at random sites. It then tried 32 changes to the lowest. Another learned potential relaxed 96 more starts. DFT relaxed 3 of the proposed structures.", "known_errors": ["Against 9 binding energies of H, O and small molecules on Ru, Rh and Ir, derived from measurements, the mean absolute error was 0.33 eV (29% of the mean size) in rev-vdW-DF2, 0.49 (43%) in r²SCAN+rVV10, 0.33 (29%) in optB88-vdW and 0.29 (25%) in RPBE. In rev-vdW-DF2, all of them were too strong. RPBE's error is mostly that of NH₃ and two alkanes, which it binds too weakly or not at all. In rev-vdW-DF2, 7 differences between them of over 0.2 eV (0.61 on average) were 25% off, and 100% had the right sign. So rev-vdW-DF2 missed our pass mark (0.2 eV and 25%, with differences under 50% off and 85% right in sign). Trends between faces are barely tested. No measured case had a halogen, a precursor or a large ligand, or was on Mo or a compound.", "A random 75 early fragments were searched again, about three times as hard and from another seed. In rev-vdW-DF2 that found a state over 0.1 eV lower (3% of a mean formation energy) in 6 of them, by at most 0.8 eV. The larger ones among them had had about 50 to 65 starts on PET-MAD, where later ones have 112."], "adsorption_energy_eV": {"reaction": "cyclo[CH2CH2CH2CH2CH2](g) → cyclo[CH2CH2CH2CH2CH2]*", "rev-vdW-DF2": -0.64, "r²SCAN+rVV10": -0.81, "optB88-vdW": -0.72, "RPBE": 0.34, "range": "1.15 eV, 183% of their mean size (0.17 eV without RPBE)", "signs": "differ, but only by RPBE's"}, "formation_energy_eV": {"reaction": "5 CH4(g) → cyclo[CH2CH2CH2CH2CH2]* + 5 H2(g)", "rev-vdW-DF2": 2.82, "r²SCAN+rVV10": 3.11, "optB88-vdW": 2.76, "RPBE": 4.44, "range": "1.68 eV, 51% of their mean size (0.35 eV without RPBE)", "signs": "agree"}, "desorption": {"about": "Whole, by detailed balance with an ideal gas, assuming that every collision sticks with no barrier, on 15 sites a nm². It may react sooner. The adsorbate's atoms vibrate harmonically on a rigid slab, with imaginary modes and those under 50 cm⁻¹ raised to that, which understates the entropy of what is loosely bound.", "°C": [200, 300, 400], "rev-vdW-DF2_zero_point_change_on_adsorbing_eV": -0.07, "free_energy_of_adsorption_at_10_Pa_eV": {"rev-vdW-DF2": [0.5, 0.74, 0.98], "r²SCAN+rVV10": [0.32, 0.57, 0.81], "optB88-vdW": [0.42, 0.66, 0.9]}, "log10_rate_constant_per_s": {"rev-vdW-DF2": [9.3, 10.5, 11.3], "r²SCAN+rVV10": [7.4, 8.9, 9.9], "optB88-vdW": [8.4, 9.7, 10.6], "range": [1.9, 1.6, 1.4]}, "unbound_at_this_structure_or_too_weakly_bound_for_a_rate_in": ["RPBE"]}, "in_rev-vdW-DF2": {"bonded": "no bond to the slab", "bonds_to_the_slab_Å": "none, and the nearest contact is 2.13 Å", "own_bonds_Å": {"C1–C4": 1.53, "C4–C7": 1.53, "C7–C10": 1.54, "C1–C13": 1.54, "C10–C13": 1.55}, "bader_charge_e": 0.03, "bader_charges_e": {"C1": 0.04, "C4": 0.03, "C7": 0.04, "C10": 0.02, "C13": 0.02}, "work_function_eV": {"clean": 5.43, "with_it": 4.75}, "largest_move_of_a_slab_atom_Å": 0.02, "wavenumbers_cm-1": "34 40 64 91 93 114 147 280 526 602 702 788 830 875 881 895 912 944 1014 1028 1123 1141 1156 1177 1179 1230 1235 1262 1288 1297 1365 1377 1390 1420 1435 2591 2639 2656 2925 2928 2963 2966 2980 2990 2995", "structure_Å": "C1 0.00 0.00 3.62; H2 0.93 -0.30 3.11; H3 0.18 -0.07 4.70; C4 -1.20 -0.87 3.25; H5 -1.20 -1.04 2.13; H6 -1.19 -1.88 3.69; C7 -2.41 -0.02 3.63; H8 -2.58 -0.10 4.72; H9 -3.34 -0.34 3.14; C10 -1.99 1.41 3.25; H11 -2.43 2.18 3.91; H12 -2.38 1.65 2.23; C13 -0.45 1.42 3.24; H14 -0.01 2.20 3.89; H15 -0.08 1.67 2.21"}, "run_times": ["a search for a fragment's poses with the learned potential PET-MAD (79 atoms): 353 s on 16 vCPUs (AMD EPYC).", "relaxations with a learned potential, and not DFT (79 atoms): 16 s on one shared H100.", "rev-vdW-DF2 relaxation of a slab, 4 runs (64 to 79 atoms): 27 to 205 s each on 16 vCPUs (AMD EPYC).", "rev-vdW-DF2 single point on a slab, with a search for lower electronic states, 3 runs (64 to 79 atoms): 18 to 247 s each on 16 vCPUs (AMD EPYC).", "r²SCAN+rVV10 single point on a slab, with a search for lower electronic states, 2 runs (64 to 79 atoms): 101 to 148 s each on 16 vCPUs (AMD EPYC).", "optB88-vdW single point on a slab, with a search for lower electronic states, 2 runs (64 to 79 atoms): 40 to 57 s each on 16 vCPUs (AMD EPYC).", "RPBE single point on a slab, with a search for lower electronic states, 2 runs (64 to 79 atoms): 29 to 43 s each on 16 vCPUs (AMD EPYC).", "rev-vdW-DF2 force constants of an adsorbate by finite differences in the DFT code, 3 runs (79 atoms): 371 to 383 s each on 16 vCPUs (AMD EPYC)."]}